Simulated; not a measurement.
{"formula": "H2Se", "space_group": "Pbcm", "property": "electric field gradients and quadrupole couplings", "method": {"name": "r²SCAN+rVV10", "program": "dft", "known_error": "In our tests on 74 crystals, 83 quadrupole couplings of various elements lay typically 10% from the measured ones, and within 25% four times in five, though small ones can be far off."}, "notes": ["The gradients are for atoms at rest. Vzz is the tensor's principal value of largest size. A coupling is the size of eQVzz/h, for the isotope's tabulated quadrupole moment Q (Stone, IAEA, INDC(NDS)-0833, 2021). A site's number counts its element's sites in the structure's order.", "Our tests had no ²H.", "The remaining notes are on the crystal's structure and ground state.", "In a crystal of molecules, the gap in r²SCAN+rVV10 was typically 35 to 45% narrower than by G₀W₀ in our tests."], "structure": {"cell": {"a": 4.201, "b": 13.623, "c": 6.785}, "sites": [["H", "4d", 0.192, 0.2186, 0.25], ["H", "4d", 0.2172, 0.0613, 0.25], ["H", "8e", 0.3274, 0.6224, 0.5929], ["Se", "4d", 0.0376, 0.636, 0.25], ["Se", "4d", 0.4333, 0.3924, 0.25]], "relaxed_in": "r²SCAN+rVV10", "starting_structure": "a guess, made by putting other elements into another crystal's structure, and relaxing or resizing it with learned potentials"}, "values": {"sites": {"H1": {"Vzz_1e21_V_per_m2": 1.48, "asymmetry": 0.15, "Vzz_axis": "towards a neighbouring Se", "isotope": "2H", "quadrupole_coupling_size_MHz": 0.102, "highest_NQR_line_MHz": 0.08}, "H2": {"Vzz_1e21_V_per_m2": 1.56, "asymmetry": 0.14, "Vzz_axis": "towards a neighbouring Se", "isotope": "2H", "quadrupole_coupling_size_MHz": 0.108, "highest_NQR_line_MHz": 0.085}, "H3": {"Vzz_1e21_V_per_m2": 1.52, "asymmetry": 0.14, "Vzz_axis": "towards a neighbouring Se", "isotope": "2H", "quadrupole_coupling_size_MHz": 0.105, "highest_NQR_line_MHz": 0.083}, "Se1": {"Vzz_1e21_V_per_m2": -43.6, "asymmetry": 0.57}, "Se2": {"Vzz_1e21_V_per_m2": -43.0, "asymmetry": 0.58}}}, "ground_state": {"method": "r²SCAN+rVV10", "program": "dft", "energy_above_hull_meV_per_atom": 0, "magnetic_order": "none"}, "run_times": {"this_property": ["r²SCAN+rVV10 single point with electric field gradients (24 atoms, 96 k-points): 7 s on 16 vCPUs (Intel Xeon)."]}}